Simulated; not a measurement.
{"material": "amorphous Y₂O₃ on SiGe₃", "family": "amorphous insulators on silicon, germanium and other cubic channels", "design": {"channel": "SiGe3", "host": "Y", "guest": null, "share": 0.1, "nitrogen": 0}, "what": "one periodic stack of amorphous Y₂O₃ and SiGe₃(001), with two interfaces", "formula": "Y46Ge64O85Si24", "method": "A stack is periodic, with two abrupt interfaces on SiGe₃(001), and has no native oxide, interlayer, hydrogen or fixed charge. The insulator has just enough extra anions to take the electrons of the faces' cut bonds. The channel is an unstrained, ordered cell of eight atoms, and not a random alloy. The insulator was melted and quenched between the faces by the learned potential PET-MAD, with every mass set to 25 u, under restraints that keep the channel whole, its back bonds free of anions, the anions apart and the film unpolarised. Then r²SCAN relaxed it for up to about eight steps at one k-point, with the channel's inner planes held, and lined up the two sides by the potentials at their atoms. The insulator's edges are medians over 6 cells of the glass alone, which PET-MAD quenched and r²SCAN relaxed. They are from PBE0 with 1/ε∞ of exact exchange, in one snapshot of PET-MAD's zero-point and 300 K vibrations. The channel's edges are HSE06's at r²SCAN's lattice, with the valence edge raised as spin–orbit coupling raises r²SCAN's. The code is our DFT code, but for the channel's lattice and spin–orbit shift and the glass's ε∞, which are VASP's.", "check_against_measurements": {"summary": "This method failed its check, against internal photoemission from one group on 12 channels and photoemission from seven groups on silicon. Between channels, a change in the insulator's conduction edge over the channel's valence edge was 0.68 eV off (root mean square), where 0.5 was allowed and predicting no change gives 0.70. A change of insulator was 0.69 eV off for electrons, against 0.64, and 0.87 for holes, against 0.92. Without silica, both were about twice as far off as predicting no change. Against internal photoemission, the conduction edges of insulators other than silica lay 0.5 eV too low on silicon, on average, and 0.5 eV too high on germanium. Barriers for holes were 0.7 eV too high on average, and Al₂O₃'s and HfO₂'s on silicon 0.9 to 2.3 eV too high. Nine of the alloy channels weren't compared, SiGe among them. The channel's gap, which the barrier for electrons subtracts, is unchecked, as are the density, the permittivity and the bonds.", "properties": {}}, "caveats": ["The potential feels no long-range field, and it sets where the ions near the interface end up, and so the interface's dipole. Melting eight pairs again in r²SCAN moved their mean barriers by up to 0.7 eV, and the standard errors leave that out.", "A stack has a gap if r²SCAN gives it over 0.3 eV at its one k-point. The others are averaged in, and the mean is unsound if they are the majority.", "By our own rule, a cell is partly crystallised if its cations' strongest Bragg peak is over half a perfect crystal's. Glassy ones have 0.15 to 0.4 of it, and some lie between.", "The hybrid's gaps of these glasses can miss those of real films by about 2 eV either way. Silica's is 9.9 eV against a measured 8.9 (Afanas'ev and Stesmans, 2000)."], "this_stack": {"electron_barrier_ev": 2.295, "hole_barrier_ev": 2.351, "r2scan_gap_at_one_k_point_ev": 1.124}, "mean_of_all_stacks": {"electron_barrier_ev": 2.271, "hole_barrier_ev": 2.374, "percent_with_a_gap": 100.0}, "partly_crystallised": false, "strongest_bragg_peak_of_the_cations": 0.278, "mean_atom_of_the_channel_faces": {"bonds_to_insulator_anions": 2.0, "bonds_to_insulator_cations": 0.0, "bonds_along_the_face": 0.0, "share_with_under_four_bonds": 0.0}, "largest_force_left_ev_angstrom": 0.118, "quench_ps": 13.8, "structure_from_learned_potential": {"lattice_angstrom": [[11.229, 0.0, 0.0], [0.0, 11.229, 0.0], [0.0, 0.0, 31.683]], "sites_fractional": [["Ge", 0.9718, 0.9625, 0.4422], ["Ge", 0.2404, 0.2638, 0.4528], ["Ge", 0.9903, 0.4848, 0.4419], ["Ge", 0.2749, 0.7911, 0.4425], ["Ge", 0.5124, 0.9833, 0.4466], ["Ge", 0.7612, 0.2833, 0.4441], ["Ge", 0.5698, 0.5412, 0.4485], ["Ge", 0.753, 0.7558, 0.4199], ["Ge", 0.3792, 0.1343, 0.4081], ["Ge", 0.3833, 0.6222, 0.407], ["Ge", 0.8717, 0.1283, 0.4028], ["Ge", 0.8906, 0.6179, 0.3913], ["Si", 0.1262, 0.37, 0.3991], ["Si", 0.1316, 0.8858, 0.3968], ["Si", 0.635, 0.3915, 0.3966], ["Si", 0.6169, 0.8856, 0.3891], ["Si", 0.2577, 0.0116, 0.3571], ["Si", 0.2521, 0.5001, 0.3586], ["Si", 0.7522, 0.0078, 0.3539], ["Si", 0.7546, 0.5024, 0.3515], ["Ge", 0.0004, 0.248, 0.3559], ["Ge", 0.0119, 0.7568, 0.3529], ["Ge", 0.5019, 0.2554, 0.3583], ["Ge", 0.4934, 0.7459, 0.3542], ["Ge", 0.1264, 0.1236, 0.3101], ["Ge", 0.3736, 0.3764, 0.3101], ["Ge", 0.1264, 0.6236, 0.3101], ["Ge", 0.3736, 0.8764, 0.3101], ["Ge", 0.6264, 0.1236, 0.3101], ["Ge", 0.8736, 0.3764, 0.3101], ["Ge", 0.6264, 0.6236, 0.3101], ["Ge", 0.8736, 0.8764, 0.3101], ["Ge", 0.0014, 0.9986, 0.2648], ["Ge", 0.2486, 0.2514, 0.2648], ["Ge", 0.0014, 0.4986, 0.2648], ["Ge", 0.2486, 0.7514, 0.2648], ["Ge", 0.5014, 0.9986, 0.2648], ["Ge", 0.7486, 0.2514, 0.2648], ["Ge", 0.5014, 0.4986, 0.2648], ["Ge", 0.7486, 0.7514, 0.2648], ["Ge", 0.3736, 0.1236, 0.2205], ["Ge", 0.3736, 0.6236, 0.2205], ["Ge", 0.8736, 0.1236, 0.2205], ["Ge", 0.8736, 0.6236, 0.2205], ["Si", 0.1264, 0.3764, 0.2205], ["Si", 0.1264, 0.8764, 0.2205], ["Si", 0.6264, 0.3764, 0.2205], ["Si", 0.6264, 0.8764, 0.2205], ["Si", 0.2486, 0.9986, 0.1772], ["Si", 0.2486, 0.4986, 0.1772], ["Si", 0.7486, 0.9986, 0.1772], ["Si", 0.7486, 0.4986, 0.1772], ["Ge", 0.0014, 0.2514, 0.1772], ["Ge", 0.0014, 0.7514, 0.1772], ["Ge", 0.5014, 0.2514, 0.1772], ["Ge", 0.5014, 0.7514, 0.1772], ["Ge", 0.1264, 0.1236, 0.1329], ["Ge", 0.3736, 0.3764, 0.1329], ["Ge", 0.1264, 0.6236, 0.1329], ["Ge", 0.3736, 0.8764, 0.1329], ["Ge", 0.6264, 0.1236, 0.1329], ["Ge", 0.8736, 0.3764, 0.1329], ["Ge", 0.6264, 0.6236, 0.1329], ["Ge", 0.8736, 0.8764, 0.1329], ["Ge", 0.0056, 0.9939, 0.0861], ["Ge", 0.2482, 0.2567, 0.087], ["Ge", 0.9993, 0.5005, 0.0843], ["Ge", 0.2536, 0.7503, 0.086], ["Ge", 0.503, 0.9961, 0.0857], ["Ge", 0.752, 0.2516, 0.0879], ["Ge", 0.5006, 0.4965, 0.0883], ["Ge", 0.7504, 0.7548, 0.0832], ["Ge", 0.3782, 0.1315, 0.045], ["Ge", 0.3733, 0.6126, 0.0423], ["Ge", 0.8697, 0.1181, 0.0438], ["Ge", 0.8751, 0.626, 0.0364], ["Si", 0.1296, 0.3798, 0.0396], ["Si", 0.1465, 0.8864, 0.0402], ["Si", 0.6323, 0.3819, 0.0452], ["Si", 0.6252, 0.8797, 0.0361], ["Si", 0.2589, 0.0305, 0.9954], ["Si", 0.2317, 0.5199, 0.9938], ["Si", 0.7228, 0.036, 0.9954], ["Si", 0.7275, 0.5096, 0.9967], ["Ge", 0.0232, 0.2221, 0.0016], ["Ge", 0.033, 0.7476, 0.9974], ["Ge", 0.5131, 0.2524, 0.0014], ["Ge", 0.5157, 0.7179, 0.9975], ["O", 0.9702, 0.0971, 0.7517], ["O", 0.1462, 0.3289, 0.8638], ["O", 0.3336, 0.207, 0.6179], ["Y", 0.1643, 0.1887, 0.6461], ["Y", 0.074, 0.2687, 0.7534], ["Y", 0.1165, 0.9541, 0.7384], ["Y", 0.8035, 0.5134, 0.7585], ["O", 0.0473, 0.5499, 0.4872], ["O", 0.8423, 0.0837, 0.5487], ["O", 0.4121, 0.0905, 0.532], ["Y", 0.795, 0.5573, 0.8936], ["Y", 0.4462, 0.4785, 0.9086], ["O", 0.6473, 0.4188, 0.7867], ["Y", 0.5329, 0.5609, 0.8136], ["O", 0.6213, 0.1246, 0.6107], ["O", 0.4589, 0.3003, 0.9523], ["O", 0.1729, 0.3174, 0.6967], ["Y", 0.5951, 0.1504, 0.5409], ["Y", 0.4955, 0.2743, 0.6357], ["O", 0.5083, 0.7592, 0.6716], ["O", 0.4029, 0.283, 0.7585], ["O", 0.5162, 0.1472, 0.6904], ["O", 0.1681, 0.1829, 0.4934], ["O", 0.3419, 0.0134, 0.9551], ["O", 0.2759, 0.8296, 0.8657], ["Y", 0.3507, 0.9061, 0.5414], ["O", 0.6707, 0.6671, 0.4565], ["O", 0.593, 0.5957, 0.8806], ["O", 0.4804, 0.413, 0.6912], ["O", 0.442, 0.7265, 0.9496], ["O", 0.8436, 0.8605, 0.449], ["O", 0.9197, 0.3664, 0.7815], ["Y", 0.0934, 0.4561, 0.5902], ["O", 0.6875, 0.2335, 0.4876], ["Y", 0.4589, 0.7704, 0.7404], ["Y", 0.8047, 0.5225, 0.5267], ["O", 0.2694, 0.4883, 0.9459], ["O", 0.726, 0.4261, 0.6966], ["Y", 0.7857, 0.7325, 0.6009], ["Y", 0.0445, 0.7752, 0.5386], ["O", 0.9909, 0.5639, 0.8991], ["O", 0.6403, 0.6552, 0.7418], ["Y", 0.8146, 0.057, 0.6175], ["Y", 0.9305, 0.0255, 0.8182], ["O", 0.1311, 0.6246, 0.5619], ["Y", 0.3128, 0.2876, 0.8227], ["O", 0.8307, 0.588, 0.8244], ["O", 0.602, 0.4913, 0.4994], ["O", 0.0313, 0.7987, 0.9439], ["Y", 0.5926, 0.9629, 0.8078], ["Y", 0.3813, 0.0807, 0.741], ["Y", 0.4642, 0.7788, 0.8843], ["O", 0.9178, 0.6732, 0.7427], ["O", 0.3163, 0.1509, 0.8766], ["O", 0.2928, 0.4509, 0.564], ["O", 0.0788, 0.0461, 0.8758], ["Y", 0.3113, 0.2606, 0.5491], ["O", 0.6254, 0.2278, 0.8858], ["O", 0.3393, 0.6102, 0.8695], ["O", 0.4002, 0.8985, 0.6079], ["Y", 0.7799, 0.9176, 0.5183], ["Y", 0.4843, 0.1128, 0.91], ["O", 0.3924, 0.885, 0.4648], ["O", 0.0987, 0.6357, 0.8301], ["Y", 0.7246, 0.2748, 0.8292], ["O", 0.8804, 0.8653, 0.8593], ["O", 0.3936, 0.6854, 0.5486], ["O", 0.2193, 0.0302, 0.684], ["Y", 0.2644, 0.708, 0.8107], ["O", 0.3767, 0.5946, 0.7649], ["Y", 0.5453, 0.9676, 0.6532], ["O", 0.7664, 0.4361, 0.955], ["Y", 0.2516, 0.5711, 0.513], ["Y", 0.7974, 0.0877, 0.7228], ["Y", 0.1579, 0.6498, 0.9063], ["O", 0.9788, 0.2424, 0.9483], ["O", 0.2926, 0.8684, 0.7617], ["O", 0.1251, 0.2612, 0.5792], ["O", 0.1621, 0.9299, 0.5621], ["O", 0.2062, 0.7643, 0.4915], ["O", 0.1951, 0.7213, 0.6562], ["Y", 0.0159, 0.4503, 0.8391], ["Y", 0.1504, 0.1963, 0.9098], ["O", 0.5467, 0.9537, 0.8774], ["Y", 0.1241, 0.9022, 0.6341], ["O", 0.1396, 0.6307, 0.9832], ["O", 0.7911, 0.6673, 0.6656], ["O", 0.0757, 0.8918, 0.8022], ["O", 0.6096, 0.9824, 0.4909], ["Y", 0.9437, 0.7423, 0.8107], ["O", 0.9892, 0.9552, 0.4977], ["O", 0.202, 0.1253, 0.7787], ["O", 0.7397, 0.9532, 0.6744], ["O", 0.02, 0.0648, 0.6164], ["O", 0.976, 0.7818, 0.6084], ["O", 0.5409, 0.942, 0.7361], ["O", 0.45, 0.403, 0.8469], ["O", 0.6872, 0.1606, 0.7729], ["O", 0.4302, 0.0642, 0.8061], ["Y", 0.3657, 0.7094, 0.6224], ["O", 0.7108, 0.8992, 0.5831], ["O", 0.6259, 0.14, 0.9786], ["O", 0.4706, 0.5481, 0.6257], ["O", 0.311, 0.3795, 0.4814], ["O", 0.1439, 0.1179, 0.9816], ["O", 0.5103, 0.3142, 0.5658], ["O", 0.6948, 0.5595, 0.5833], ["Y", 0.7689, 0.7979, 0.7199], ["O", 0.8498, 0.7222, 0.5324], ["Y", 0.0053, 0.6748, 0.6747], ["Y", 0.2475, 0.9975, 0.8345], ["Y", 0.3102, 0.4319, 0.7283], ["Y", 0.5047, 0.5128, 0.5613], ["O", 0.841, 0.206, 0.6654], ["Y", 0.5842, 0.3026, 0.7344], ["Y", 0.6019, 0.5743, 0.675], ["O", 0.1878, 0.4005, 0.7828], ["O", 0.5053, 0.772, 0.8122], ["O", 0.6319, 0.6104, 0.9806], ["O", 0.7962, 0.9216, 0.774], ["O", 0.8426, 0.1363, 0.8634], ["O", 0.8332, 0.3805, 0.8734], ["O", 0.0071, 0.4836, 0.6526], ["Y", 0.043, 0.1019, 0.5466], ["Y", 0.8443, 0.3907, 0.6417], ["O", 0.8011, 0.0171, 0.9533], ["Y", 0.9437, 0.9482, 0.913], ["Y", 0.7905, 0.2437, 0.9227], ["O", 0.8639, 0.4002, 0.4645], ["O", 0.905, 0.4244, 0.5734], ["O", 0.0033, 0.867, 0.6925]]}, "structure_after_r2scan": {"lattice_angstrom": [[11.229, 0.0, 0.0], [0.0, 11.229, 0.0], [0.0, 0.0, 31.683]], "sites_fractional": [["Ge", 0.9625, 0.9449, 0.4436], ["Ge", 0.2311, 0.2443, 0.454], ["Ge", 0.9918, 0.4816, 0.4425], ["Ge", 0.2684, 0.7755, 0.4434], ["Ge", 0.5028, 0.9668, 0.4449], ["Ge", 0.7596, 0.275, 0.4478], ["Ge", 0.5595, 0.5369, 0.4474], ["Ge", 0.7426, 0.7429, 0.4182], ["Ge", 0.3753, 0.1253, 0.409], ["Ge", 0.3769, 0.6148, 0.4061], ["Ge", 0.8671, 0.118, 0.4058], ["Ge", 0.8872, 0.6103, 0.3921], ["Si", 0.1239, 0.3611, 0.4006], ["Si", 0.1275, 0.8774, 0.3985], ["Si", 0.6342, 0.3838, 0.3988], ["Si", 0.6126, 0.8775, 0.3875], ["Si", 0.2534, 0.0062, 0.3574], ["Si", 0.2477, 0.4932, 0.3582], ["Si", 0.7486, 0.0037, 0.354], ["Si", 0.751, 0.4957, 0.3519], ["Ge", 0.995, 0.2431, 0.3567], ["Ge", 0.0074, 0.7521, 0.3532], ["Ge", 0.4992, 0.2514, 0.3586], ["Ge", 0.4878, 0.7397, 0.3531], ["Ge", 0.1264, 0.1236, 0.3101], ["Ge", 0.3736, 0.3764, 0.3101], ["Ge", 0.1264, 0.6236, 0.3101], ["Ge", 0.3736, 0.8764, 0.3101], ["Ge", 0.6264, 0.1236, 0.3101], ["Ge", 0.8736, 0.3764, 0.3101], ["Ge", 0.6264, 0.6236, 0.3101], ["Ge", 0.8736, 0.8764, 0.3101], ["Ge", 0.0014, 0.9986, 0.2648], ["Ge", 0.2486, 0.2514, 0.2648], ["Ge", 0.0014, 0.4986, 0.2648], ["Ge", 0.2486, 0.7514, 0.2648], ["Ge", 0.5014, 0.9986, 0.2648], ["Ge", 0.7486, 0.2514, 0.2648], ["Ge", 0.5014, 0.4986, 0.2648], ["Ge", 0.7486, 0.7514, 0.2648], ["Ge", 0.3736, 0.1236, 0.2205], ["Ge", 0.3736, 0.6236, 0.2205], ["Ge", 0.8736, 0.1236, 0.2205], ["Ge", 0.8736, 0.6236, 0.2205], ["Si", 0.1264, 0.3764, 0.2205], ["Si", 0.1264, 0.8764, 0.2205], ["Si", 0.6264, 0.3764, 0.2205], ["Si", 0.6264, 0.8764, 0.2205], ["Si", 0.2486, 0.9986, 0.1772], ["Si", 0.2486, 0.4986, 0.1772], ["Si", 0.7486, 0.9986, 0.1772], ["Si", 0.7486, 0.4986, 0.1772], ["Ge", 0.0014, 0.2514, 0.1772], ["Ge", 0.0014, 0.7514, 0.1772], ["Ge", 0.5014, 0.2514, 0.1772], ["Ge", 0.5014, 0.7514, 0.1772], ["Ge", 0.1264, 0.1236, 0.1329], ["Ge", 0.3736, 0.3764, 0.1329], ["Ge", 0.1264, 0.6236, 0.1329], ["Ge", 0.3736, 0.8764, 0.1329], ["Ge", 0.6264, 0.1236, 0.1329], ["Ge", 0.8736, 0.3764, 0.1329], ["Ge", 0.6264, 0.6236, 0.1329], ["Ge", 0.8736, 0.8764, 0.1329], ["Ge", 0.0037, 0.9948, 0.0863], ["Ge", 0.2472, 0.2562, 0.0876], ["Ge", 0.9956, 0.5027, 0.0861], ["Ge", 0.2514, 0.7519, 0.0864], ["Ge", 0.5032, 0.9966, 0.0871], ["Ge", 0.7475, 0.2544, 0.0884], ["Ge", 0.4959, 0.5001, 0.0879], ["Ge", 0.7527, 0.7523, 0.0843], ["Ge", 0.3768, 0.1284, 0.0457], ["Ge", 0.3689, 0.6183, 0.0411], ["Ge", 0.8665, 0.1211, 0.0454], ["Ge", 0.8717, 0.6212, 0.0359], ["Si", 0.1225, 0.3823, 0.0427], ["Si", 0.14, 0.8823, 0.0396], ["Si", 0.6233, 0.3807, 0.0448], ["Si", 0.6279, 0.879, 0.0394], ["Si", 0.2459, 0.0344, 0.9984], ["Si", 0.2244, 0.5147, 0.9965], ["Si", 0.7238, 0.0338, 0.9985], ["Si", 0.7174, 0.5089, 0.9967], ["Ge", 0.011, 0.2318, 0.0034], ["Ge", 0.0294, 0.7406, 0.9964], ["Ge", 0.509, 0.246, 0.0004], ["Ge", 0.5171, 0.729, 0.9993], ["O", 0.9167, 0.0648, 0.7459], ["O", 0.1414, 0.3187, 0.8712], ["O", 0.3172, 0.172, 0.6228], ["Y", 0.139, 0.1523, 0.6455], ["Y", 0.035, 0.227, 0.7527], ["Y", 0.0739, 0.9131, 0.7384], ["Y", 0.779, 0.4816, 0.7558], ["O", 0.0512, 0.5426, 0.4888], ["O", 0.8146, 0.0471, 0.5477], ["O", 0.4, 0.0579, 0.5336], ["Y", 0.7599, 0.5405, 0.8912], ["Y", 0.4174, 0.4528, 0.9056], ["O", 0.6291, 0.3859, 0.7877], ["Y", 0.5399, 0.5497, 0.8108], ["O", 0.5917, 0.0754, 0.6082], ["O", 0.4594, 0.2788, 0.9495], ["O", 0.143, 0.2742, 0.6981], ["Y", 0.5865, 0.1234, 0.5401], ["Y", 0.4849, 0.2361, 0.6369], ["O", 0.4791, 0.7205, 0.6684], ["O", 0.3663, 0.25, 0.7578], ["O", 0.5246, 0.123, 0.6936], ["O", 0.1573, 0.1589, 0.4936], ["O", 0.31, 0.0323, 0.9533], ["O", 0.2346, 0.8047, 0.8642], ["Y", 0.3288, 0.8769, 0.5415], ["O", 0.6507, 0.6685, 0.4559], ["O", 0.5588, 0.5816, 0.8822], ["O", 0.4505, 0.3794, 0.6921], ["O", 0.4564, 0.7746, 0.9522], ["O", 0.8326, 0.8455, 0.4483], ["O", 0.8909, 0.3361, 0.786], ["Y", 0.0794, 0.4243, 0.5888], ["O", 0.7013, 0.2567, 0.4983], ["Y", 0.4141, 0.7328, 0.7337], ["Y", 0.7818, 0.4683, 0.5259], ["O", 0.277, 0.4465, 0.9571], ["O", 0.7008, 0.3888, 0.6974], ["Y", 0.7736, 0.6842, 0.5987], ["Y", 0.0297, 0.731, 0.5363], ["O", 0.9425, 0.595, 0.8854], ["O", 0.6128, 0.6233, 0.7398], ["Y", 0.7881, 0.0141, 0.6158], ["Y", 0.8558, 0.9865, 0.8095], ["O", 0.1374, 0.6027, 0.567], ["Y", 0.2892, 0.2716, 0.8231], ["O", 0.7548, 0.5759, 0.8208], ["O", 0.5818, 0.4862, 0.4991], ["O", 0.0115, 0.7972, 0.9444], ["Y", 0.5418, 0.9319, 0.8015], ["Y", 0.3337, 0.0581, 0.7361], ["Y", 0.4369, 0.7579, 0.8853], ["O", 0.8979, 0.6375, 0.7458], ["O", 0.3079, 0.1361, 0.8735], ["O", 0.2775, 0.4166, 0.5652], ["O", 0.0783, 0.0291, 0.8851], ["Y", 0.2968, 0.2254, 0.5509], ["O", 0.6175, 0.2115, 0.8847], ["O", 0.3043, 0.5986, 0.8833], ["O", 0.36, 0.8587, 0.609], ["Y", 0.7615, 0.8792, 0.5167], ["Y", 0.4718, 0.0955, 0.9069], ["O", 0.3881, 0.8672, 0.4653], ["O", 0.0847, 0.6007, 0.8263], ["Y", 0.7232, 0.252, 0.8277], ["O", 0.8382, 0.8424, 0.8585], ["O", 0.3866, 0.6496, 0.5487], ["O", 0.1848, 0.9927, 0.6846], ["Y", 0.2528, 0.669, 0.8096], ["O", 0.3506, 0.5574, 0.7614], ["Y", 0.5099, 0.9249, 0.6531], ["O", 0.7514, 0.4319, 0.9553], ["Y", 0.2492, 0.5435, 0.5137], ["Y", 0.7383, 0.0668, 0.7158], ["Y", 0.1244, 0.6645, 0.901], ["O", 0.9719, 0.2421, 0.9496], ["O", 0.2393, 0.8107, 0.7607], ["O", 0.1102, 0.2253, 0.58], ["O", 0.1391, 0.8979, 0.5623], ["O", 0.206, 0.7438, 0.4933], ["O", 0.1727, 0.685, 0.66], ["Y", 0.0087, 0.4175, 0.8394], ["Y", 0.1567, 0.1753, 0.9165], ["O", 0.5147, 0.9352, 0.8709], ["Y", 0.1015, 0.8637, 0.6325], ["O", 0.1349, 0.6221, 0.978], ["O", 0.7728, 0.6235, 0.665], ["O", 0.0151, 0.8737, 0.8026], ["O", 0.6057, 0.9763, 0.4877], ["Y", 0.9142, 0.7009, 0.8185], ["O", 0.9763, 0.9234, 0.499], ["O", 0.1556, 0.0844, 0.7748], ["O", 0.7046, 0.9152, 0.673], ["O", 0.9949, 0.0273, 0.6158], ["O", 0.9593, 0.7376, 0.6071], ["O", 0.4723, 0.9141, 0.7273], ["O", 0.4173, 0.4022, 0.8409], ["O", 0.6607, 0.1269, 0.7774], ["O", 0.3786, 0.0266, 0.8002], ["Y", 0.3327, 0.6647, 0.6184], ["O", 0.6995, 0.8497, 0.5809], ["O", 0.6264, 0.1364, 0.9826], ["O", 0.4485, 0.5121, 0.6251], ["O", 0.3035, 0.3551, 0.4843], ["O", 0.1331, 0.1272, 0.9905], ["O", 0.4954, 0.2789, 0.5672], ["O", 0.6839, 0.4954, 0.5891], ["Y", 0.7574, 0.7639, 0.7171], ["O", 0.8346, 0.6709, 0.5314], ["Y", 0.9868, 0.6347, 0.6754], ["Y", 0.2056, 0.9757, 0.8342], ["Y", 0.2777, 0.3976, 0.7273], ["Y", 0.4905, 0.4744, 0.5621], ["O", 0.7993, 0.1767, 0.6576], ["Y", 0.5511, 0.2769, 0.7381], ["Y", 0.5774, 0.5386, 0.6744], ["O", 0.1486, 0.3625, 0.7836], ["O", 0.4617, 0.7413, 0.8099], ["O", 0.6275, 0.6162, 0.982], ["O", 0.7291, 0.8904, 0.7689], ["O", 0.8367, 0.1079, 0.8646], ["O", 0.8263, 0.3649, 0.8741], ["O", 0.9852, 0.448, 0.6501], ["Y", 0.0219, 0.0681, 0.5472], ["Y", 0.8147, 0.3666, 0.6368], ["O", 0.7954, 0.0147, 0.955], ["Y", 0.9167, 0.9442, 0.9071], ["Y", 0.7825, 0.2302, 0.9227], ["O", 0.8673, 0.3938, 0.4634], ["O", 0.8969, 0.3877, 0.5708], ["O", 0.9615, 0.8258, 0.6912]]}, "definitions": "The barrier for holes is the channel's valence edge less the insulator's, and that for electrons is the insulator's conduction edge less the channel's. By our own rule, the glass's valence edge passes over one filled level for every 20 anions, which in oxides usually puts it 0.2 to 0.7 eV under the highest, and with nitrogen can put it further. Its conduction edge passes over up to as many empty levels that are spread over fewer than ten atoms.", "run_times": ["r²SCAN and HSE06 on the channel's crystal in our DFT code (8 atoms): 227 s on 16 vCPUs (AMD EPYC).", "melt, quench and vibrations of the glass with PET-MAD, 6 runs (100 atoms): 794 to 1,457 s each on 4 vCPUs (AMD EPYC, Intel Xeon).", "r²SCAN relaxation of the glass in our DFT code, 6 runs (100 atoms): 71 to 793 s each on 16 vCPUs (AMD EPYC, Intel Xeon).", "levels of the glass in our DFT code, once with HSE06 and twice with dielectric-dependent PBE0, 6 runs (100 atoms): 268 to 374 s each on 16 vCPUs (AMD EPYC, Intel Xeon).", "melt and quench of the insulator on the channel with PET-MAD, 10 runs (219 atoms): 1,031 to 1,773 s each on 16 vCPUs (AMD EPYC).", "r²SCAN relaxation of the stack in our DFT code, 10 runs (219 atoms): 198 to 738 s each on 16 vCPUs (AMD EPYC, Intel Xeon)."]}